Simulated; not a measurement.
{"material": "P6₃/mmc Ti₃Al(10-10) on Fm-3m ZrN(100)", "family": "joints between two conductors", "design": {"substrate": "ZrN", "film": "Ti3Al", "fit": 1}, "method": "One abrupt interface between two stoichiometric slabs in vacuum, at 0 K, with the film strained to the substrate. Indices are on the axes of each space group's standard setting. Each crystal was relaxed beforehand in r²SCAN+rVV10 in VASP. The learned potential PET-MAD ranked its faces and endings, and with D3 chose the arrangement, and but for magnetic metals and some other magnets set the film's thinning and inner displacements and each slab's far face, which DFT holds as they are. r²SCAN+rVV10 in our DFT code (PAW, 480 eV, dipole correction) relaxed up to 6 Å on each side of the interface, and the same atoms of each slab alone, for up to three pairs of endings. The values are those of the pair with the highest work of separation less the cost of its two cuts, which is the potential's less what the bare slabs gain in DFT.", "check_against_measurements": {"summary": "The works were compared with published values for 30 pairs. The 6 pairs of solid elements, whose values rest on estimated surface energies, were 0.27 J/m² off (root mean square), but the 24 of a metal on a carbide, nitride or boride, mostly measured as liquid drops and then raised by 28% (the median by which the solid metals' calculated surface energies exceed their liquids' measured surface tensions), were 1.3 J/m² too high on average, and their differences hardly beat predicting none (1.15 against 1.26 J/m²). The work functions of 41 faces, nearly all of elements, were 0.31 eV off, and 0.11 eV too low on average. Works between other compounds, and the distance, are unchecked. About a fifth of the library was added after this comparison: most of its magnets, ordered alloys and semimetals, every crystal of over 24 atoms, and those with Pr, Nd or a noble gas.", "properties": {"work of separation": {"bar": "missed, with an error in a change of 1.18 J/m², against a bar of 0.45 and 1.44 for predicting no change", "least_change_taken_as_resolved": "1.45 J/m²"}, "contact potential": {"bar": "missed, with an error in a change of 0.41 eV, against a bar of 0.30 and 0.82 for predicting no change", "least_change_taken_as_resolved": "0.45 eV"}}}, "warnings": ["Nothing tests how far the two crystals would react in time, or whether this interface could be grown. Other faces, endings or oxygen contents can give very different values."], "substrate": {"formula": "ZrN", "space_group": "Fm-3m", "lattice_lengths_A": [4.58, 4.58, 4.58], "face": "(100)", "cells_in_the_ending": 1, "outer_planes_before_relaxing": "ZrN, ZrN at 2.3 Å", "on_the_relaxed_bare_face": "each element's outermost atom lies at a depth of 0.0 Å for N and 0.2 Å for Zr", "bare_work_function_eV": 2.14}, "film": {"formula": "Ti3Al", "space_group": "P6_3/mmc", "lattice_lengths_A": [5.74, 5.74, 4.624], "face": "(10-10)", "cells_in_the_ending": 1, "outer_planes_before_relaxing": "TiAl, Ti₂ at 0.8 Å, Ti₂ at 2.5 Å", "on_the_relaxed_bare_face": "each element's outermost atom lies at a depth of 0.0 Å for Ti and 0.1 Å for Al", "note": "The lattice lengths are the unstrained crystal's, and the bare levels the strained film's.", "bare_work_function_eV": 4.17}, "fit": "4 cells of Ti₃Al(10-10) on 10 of ZrN(100), with [0001] along [001], in 104.9 Å² and 216 atoms; the film is strained by −0.3% and −0.9% in the plane and +0.6% along its normal", "values": {"work_of_separation_J_per_m2": 2.63, "shortest_distance_across_A": 2.1, "contact_potential_eV": 2.03}, "standard_errors": {"work_of_separation_J_per_m2": 0.04, "contact_potential_eV": 0.32, "shortest_distance_across_A": 0.01}, "definitions": {"work_of_separation_J_per_m2": "The energy to part the interface into two relaxed slabs, with the film still strained.", "shortest_distance_across_A": "The shortest distance between an atom of the substrate and one of the film.", "contact_potential_eV": "The film's work function less the substrate's, on the bare faces that join.", "standard_errors": "Rough allowances for tied endings, a field in a slab, charge in r²SCAN's bands or a semimetal's gap on the k-mesh. They aren't statistical, and leave out the method's own error."}, "search": ["the learned potential PET-MAD, with D3's dispersion, relaxed 32 placings of 2 pairs of endings, and has a work of separation of 2.63 J/m² for this one", "ZrN ends, before relaxing and in one cell of its face, in ZrN, ZrN at 2.3 Å", "Ti₃Al ends, before relaxing and in one cell of its face, in TiAl, Ti₂ at 0.8 Å, Ti₂ at 2.5 Å"], "other_endings": ["in the same DFT with Ti₃Al ending in Ti₂, TiAl at 0.8 Å, TiAl at 2.5 Å, which ranks 0.01 J/m² behind: contact potential +1.38 eV and work of separation 2.72 J/m², with a bare work function of 3.53 eV for Ti₃Al and Ti–N nearest across (its joined cell's furthest atom, of Ti, moved 0.83 Å)", "another pair of endings ties with the first, in this ranking or in the potential's alone, so its values could have come first"], "bonding": "shortest distance across 2.10 Å (Ti–N, the film's atom first); contacts within 1.17 times their covalent radii and 0.7 Å of both atoms' shortest: Ti–N 5.7 per nm² at 2.10–2.23 Å, Al–N 1.9 per nm² at 2.15–2.17 Å, Al–Zr 2.9 per nm² at 2.68–2.87 Å, Ti–Zr 7.6 per nm² at 2.76–3.30 Å", "structure": {"cell_A": [[3.239, 3.239, 0.0], [-16.193, 16.193, 0.0], [0.0, 0.0, 40.32]], "symbols": "Zr N Zr N Zr N Zr N Zr N Zr N Zr N Zr N Zr N Zr N Zr N Zr N Zr N Zr N Zr N Zr N Zr N Zr N Zr N Zr N Zr N Zr N Zr N Zr N Zr N Zr N Zr N Zr N Zr N Zr N Zr N Zr N Zr N Zr N Zr N Zr N Zr N Zr N Zr N Zr N Zr N Zr N Zr N Zr N Zr N Zr N Zr N Zr N Zr N Zr N Zr N Zr N Zr N Zr N Zr N Zr N Zr N Zr N Zr N Zr N Ti Al Ti Ti Ti Ti Al Ti Ti Al Ti Ti Ti Ti Al Ti Ti Al Ti Ti Ti Ti Al Ti Ti Al Ti Ti Ti Ti Al Ti Ti Al Ti Ti Ti Ti Al Ti Ti Al Ti Ti Ti Ti Al Ti Ti Al Ti Ti Ti Ti Al Ti Ti Al Ti Ti Ti Ti Al Ti Ti Al Ti Ti Ti Ti Al Ti Ti Al Ti Ti Ti Ti Al Ti Ti Al Ti Ti Ti Ti Al Ti Ti Al Ti Ti Ti Ti Al Ti", "substrate_atoms": 120, "positions_from_the_learned_potential_A": [[-11.33, 14.57, 6.81], [-12.95, 16.19, 6.61], [-9.72, 16.19, 8.99], [-11.33, 14.57, 8.96], [-11.34, 14.57, 11.27], [-9.72, 12.95, 11.27], [-12.95, 12.95, 13.56], [-11.34, 14.57, 13.56], [-11.35, 14.58, 15.86], [-12.97, 12.97, 15.82], [-9.78, 16.26, 18.04], [-11.4, 14.64, 18.14], [-14.57, 14.57, 6.81], [-16.19, 16.19, 6.61], [-12.96, 16.19, 8.99], [-14.57, 14.57, 8.96], [-11.34, 17.81, 11.27], [-9.72, 16.19, 11.27], [-12.95, 16.19, 13.56], [-11.34, 17.81, 13.56], [-11.37, 17.84, 15.83], [-12.97, 16.21, 15.88], [-13.01, 16.25, 18.21], [-14.61, 14.62, 18.08], [-8.1, 11.34, 6.81], [-9.71, 12.96, 6.61], [-6.48, 12.95, 8.99], [-8.09, 11.33, 8.96], [-8.1, 11.34, 11.27], [-6.48, 9.72, 11.27], [-9.72, 9.72, 13.56], [-8.1, 11.34, 13.56], [-8.1, 11.34, 15.9], [-9.72, 9.72, 15.88], [-9.72, 9.72, 18.17], [-8.08, 11.32, 18.2], [-11.33, 11.34, 6.81], [-12.95, 12.96, 6.61], [-9.72, 12.95, 8.99], [-11.33, 11.33, 8.96], [-8.1, 14.57, 11.27], [-6.48, 12.95, 11.27], [-9.72, 12.95, 13.56], [-8.1, 14.57, 13.56], [-8.1, 14.58, 15.89], [-9.72, 12.96, 15.92], [-9.75, 12.99, 18.28], [-11.4, 11.4, 18.17], [-4.86, 8.1, 6.81], [-6.47, 9.72, 6.61], [-3.24, 9.71, 8.99], [-4.86, 8.1, 8.96], [-4.86, 8.1, 11.27], [-3.24, 6.48, 11.27], [-6.48, 6.48, 13.56], [-4.86, 8.1, 13.56], [-4.85, 8.09, 15.81], [-6.47, 6.47, 15.88], [-6.44, 6.45, 18.18], [-4.82, 8.06, 17.98], [-8.1, 8.1, 6.81], [-9.71, 9.72, 6.61], [-6.48, 9.71, 8.99], [-8.09, 8.1, 8.96], [-4.86, 11.34, 11.27], [-3.24, 9.72, 11.27], [-6.48, 9.72, 13.56], [-4.86, 11.34, 13.56], [-4.86, 11.33, 15.87], [-6.47, 9.71, 15.86], [-6.41, 9.65, 18.15], [-8.07, 8.07, 18.14], [-1.62, 4.86, 6.81], [-3.23, 6.48, 6.61], [-0.0, 6.48, 8.99], [-1.62, 4.86, 8.96], [-1.62, 4.86, 11.27], [-0.0, 3.24, 11.27], [-3.24, 3.24, 13.56], [-1.62, 4.86, 13.56], [-1.61, 4.85, 15.86], [-3.23, 3.23, 15.83], [0.03, 6.45, 18.05], [-1.58, 4.82, 18.14], [-4.86, 4.86, 6.81], [-6.47, 6.48, 6.61], [-3.24, 6.48, 8.99], [-4.86, 4.86, 8.96], [-1.62, 8.1, 11.27], [-0.0, 6.48, 11.27], [-3.24, 6.48, 13.56], [-1.62, 8.1, 13.56], [-1.61, 8.09, 15.86], [-3.22, 6.46, 15.88], [-3.23, 6.47, 18.21], [-4.81, 4.82, 18.15], [-14.57, 17.81, 6.81], [0.0, 3.24, 6.61], [-12.96, 19.43, 8.99], [-14.57, 17.81, 8.96], [1.62, 1.62, 11.27], [-12.95, 16.19, 11.27], [0.0, 0.0, 13.56], [1.62, 1.62, 13.56], [1.61, 1.63, 15.85], [-0.0, 0.01, 15.92], [-0.01, 0.01, 18.39], [1.61, 1.63, 18.03], [-1.62, 1.62, 6.81], [-3.23, 3.24, 6.61], [-0.0, 3.24, 8.99], [-1.62, 1.62, 8.96], [1.62, 4.86, 11.27], [3.24, 3.24, 11.27], [-0.0, 3.24, 13.56], [1.62, 4.86, 13.56], [-1.6, 1.6, 15.83], [0.01, 3.23, 15.89], [0.03, 3.21, 18.23], [-1.6, 1.61, 18.08], [-10.56, 13.81, 33.71], [-12.58, 15.84, 33.65], [-13.2, 13.22, 32.82], [-15.2, 15.21, 32.83], [-13.6, 16.85, 31.2], [-11.58, 14.82, 31.19], [-14.21, 14.22, 30.35], [-0.04, 0.05, 30.31], [-12.59, 15.84, 28.75], [-10.56, 13.81, 28.7], [-15.24, 15.24, 27.88], [-13.18, 13.19, 27.88], [-11.56, 14.81, 26.19], [-13.62, 16.86, 26.19], [-0.04, 0.05, 25.37], [-14.21, 14.22, 25.32], [-10.54, 13.78, 23.76], [-12.51, 15.76, 23.68], [-13.13, 13.14, 22.55], [-15.06, 15.07, 22.97], [-13.48, 16.72, 21.27], [-11.48, 14.72, 20.37], [-14.36, 14.37, 20.21], [-0.03, 0.04, 21.35], [-6.52, 9.77, 33.71], [-8.54, 11.79, 33.65], [-9.15, 9.17, 32.82], [-11.15, 11.16, 32.83], [-9.56, 12.8, 31.2], [-7.53, 10.78, 31.19], [-10.16, 10.17, 30.35], [-12.18, 12.19, 30.31], [-8.54, 11.79, 28.75], [-6.52, 9.76, 28.7], [-11.19, 11.19, 27.88], [-9.13, 9.14, 27.88], [-7.51, 10.77, 26.19], [-9.57, 12.81, 26.19], [-12.18, 12.19, 25.37], [-10.16, 10.17, 25.32], [-6.53, 9.77, 23.78], [-8.51, 11.76, 23.69], [-9.07, 9.08, 22.97], [-11.17, 11.18, 23.07], [-9.65, 12.89, 21.41], [-7.79, 11.03, 20.33], [-10.1, 10.11, 20.9], [-11.82, 11.82, 20.22], [-2.47, 5.72, 33.71], [-4.49, 7.74, 33.65], [-5.1, 5.12, 32.82], [-7.1, 7.11, 32.83], [-5.51, 8.75, 31.2], [-3.48, 6.73, 31.19], [-6.11, 6.12, 30.35], [-8.14, 8.14, 30.31], [-4.49, 7.74, 28.75], [-2.47, 5.72, 28.7], [-7.14, 7.15, 27.88], [-5.08, 5.09, 27.88], [-3.47, 6.72, 26.19], [-5.52, 8.76, 26.19], [-8.14, 8.14, 25.37], [-6.11, 6.12, 25.32], [-2.49, 5.74, 23.7], [-4.52, 7.77, 23.72], [-5.11, 5.12, 23.01], [-7.16, 7.17, 23.07], [-5.71, 8.95, 21.22], [-3.53, 6.78, 21.31], [-6.26, 6.26, 20.88], [-8.17, 8.17, 20.26], [1.58, 1.67, 33.71], [-0.44, 3.69, 33.65], [-1.05, 1.07, 32.82], [-3.05, 3.07, 32.83], [-1.46, 4.71, 31.2], [0.57, 2.68, 31.19], [-2.07, 2.07, 30.35], [-4.09, 4.1, 30.31], [-0.44, 3.69, 28.75], [1.58, 1.67, 28.7], [-3.09, 3.1, 27.88], [-1.03, 1.05, 27.88], [0.58, 2.67, 26.19], [-1.47, 4.72, 26.19], [-4.09, 4.1, 25.37], [-2.06, 2.07, 25.32], [1.59, 1.66, 23.59], [-0.52, 3.76, 23.68], [-1.19, 1.2, 22.99], [-3.12, 3.12, 22.56], [-1.57, 4.81, 20.36], [0.44, 2.8, 21.3], [-1.87, 1.88, 20.21], [-4.48, 4.48, 20.23]], "relaxed_positions_A": [[-11.33, 14.57, 6.81], [-12.95, 16.19, 6.61], [-9.72, 16.19, 8.99], [-11.33, 14.57, 8.96], [-11.34, 14.57, 11.27], [-9.72, 12.95, 11.27], [-12.95, 12.95, 13.56], [-11.34, 14.57, 13.56], [-11.35, 14.59, 15.88], [-12.97, 12.97, 15.85], [-9.78, 16.26, 18.09], [-11.41, 14.65, 18.12], [-14.57, 14.57, 6.81], [-16.19, 16.19, 6.61], [-12.96, 16.19, 8.99], [-14.57, 14.57, 8.96], [-11.34, 17.81, 11.27], [-9.72, 16.19, 11.27], [-12.95, 16.19, 13.56], [-11.34, 17.81, 13.56], [-11.37, 17.85, 15.83], [-12.97, 16.21, 15.9], [-13.03, 16.27, 18.23], [-14.62, 14.62, 18.07], [-8.1, 11.34, 6.81], [-9.71, 12.96, 6.61], [-6.48, 12.95, 8.99], [-8.09, 11.33, 8.96], [-8.1, 11.34, 11.27], [-6.48, 9.72, 11.27], [-9.72, 9.72, 13.56], [-8.1, 11.34, 13.56], [-8.1, 11.34, 15.88], [-9.72, 9.72, 15.89], [-9.75, 9.75, 18.2], [-8.1, 11.34, 18.16], [-11.33, 11.34, 6.81], [-12.95, 12.96, 6.61], [-9.72, 12.95, 8.99], [-11.33, 11.33, 8.96], [-8.1, 14.57, 11.27], [-6.48, 12.95, 11.27], [-9.72, 12.95, 13.56], [-8.1, 14.57, 13.56], [-8.1, 14.58, 15.88], [-9.73, 12.97, 15.93], [-9.76, 13.0, 18.29], [-11.39, 11.39, 18.12], [-4.86, 8.1, 6.81], [-6.47, 9.72, 6.61], [-3.24, 9.71, 8.99], [-4.86, 8.1, 8.96], [-4.86, 8.1, 11.27], [-3.24, 6.48, 11.27], [-6.48, 6.48, 13.56], [-4.86, 8.1, 13.56], [-4.85, 8.09, 15.81], [-6.47, 6.47, 15.89], [-6.43, 6.43, 18.22], [-4.82, 8.06, 17.98], [-8.1, 8.1, 6.81], [-9.71, 9.72, 6.61], [-6.48, 9.71, 8.99], [-8.09, 8.1, 8.96], [-4.86, 11.34, 11.27], [-3.24, 9.72, 11.27], [-6.48, 9.72, 13.56], [-4.86, 11.34, 13.56], [-4.85, 11.33, 15.91], [-6.47, 9.71, 15.89], [-6.4, 9.64, 18.19], [-8.08, 8.08, 18.14], [-1.62, 4.86, 6.81], [-3.23, 6.48, 6.61], [-0.0, 6.48, 8.99], [-1.62, 4.86, 8.96], [-1.62, 4.86, 11.27], [0.0, 3.24, 11.27], [-3.24, 3.24, 13.56], [-1.62, 4.86, 13.56], [-1.6, 4.84, 15.88], [-3.23, 3.23, 15.86], [0.04, 6.44, 18.11], [-1.57, 4.81, 18.13], [-4.86, 4.86, 6.81], [-6.47, 6.48, 6.61], [-3.24, 6.48, 8.99], [-4.86, 4.86, 8.96], [-1.62, 8.1, 11.27], [0.0, 6.48, 11.27], [-3.24, 6.48, 13.56], [-1.62, 8.1, 13.56], [-1.61, 8.09, 15.88], [-3.22, 6.46, 15.9], [-3.24, 6.48, 18.23], [-4.81, 4.81, 18.12], [-14.57, 17.81, 6.81], [0.0, 3.24, 6.61], [-12.96, 19.43, 8.99], [-14.57, 17.81, 8.96], [1.62, 1.62, 11.27], [-12.95, 16.19, 11.27], [0.0, 0.0, 13.56], [1.62, 1.62, 13.56], [1.61, 1.63, 15.85], [-0.01, 0.01, 15.91], [-0.02, 0.02, 18.44], [1.61, 1.63, 17.99], [-1.62, 1.62, 6.81], [-3.23, 3.24, 6.61], [-0.0, 3.24, 8.99], [-1.62, 1.62, 8.96], [1.62, 4.86, 11.27], [3.24, 3.24, 11.27], [0.0, 3.24, 13.56], [1.62, 4.86, 13.56], [-1.6, 1.6, 15.84], [0.0, 3.24, 15.93], [0.05, 3.19, 18.31], [-1.6, 1.6, 18.08], [-10.52, 13.76, 33.78], [-12.54, 15.78, 33.72], [-13.15, 13.16, 32.89], [-15.15, 15.16, 32.9], [-13.56, 16.8, 31.27], [-11.53, 14.77, 31.26], [-14.16, 14.16, 30.42], [0.01, -0.0, 30.38], [-12.54, 15.79, 28.82], [-10.52, 13.76, 28.77], [-15.19, 15.19, 27.95], [-13.13, 13.14, 27.95], [-11.52, 14.76, 26.26], [-13.57, 16.81, 26.26], [0.01, -0.0, 25.44], [-14.16, 14.16, 25.38], [-10.49, 13.73, 23.89], [-12.47, 15.71, 23.7], [-13.02, 13.02, 22.41], [-15.0, 15.0, 23.02], [-13.47, 16.71, 21.3], [-11.48, 14.72, 20.32], [-14.42, 14.42, 20.2], [-0.04, 0.04, 21.34], [-6.47, 9.71, 33.78], [-8.49, 11.74, 33.72], [-9.1, 9.12, 32.89], [-11.1, 11.11, 32.9], [-9.51, 12.75, 31.27], [-7.48, 10.72, 31.26], [-10.12, 10.11, 30.42], [-12.14, 12.14, 30.38], [-8.49, 11.74, 28.82], [-6.47, 9.71, 28.77], [-11.14, 11.14, 27.95], [-9.08, 9.09, 27.95], [-7.47, 10.71, 26.26], [-9.52, 12.76, 26.26], [-12.14, 12.14, 25.44], [-10.11, 10.12, 25.38], [-6.47, 9.71, 23.94], [-8.47, 11.71, 23.69], [-8.97, 8.97, 23.01], [-11.14, 11.14, 23.09], [-9.78, 13.01, 21.49], [-7.84, 11.08, 20.3], [-10.06, 10.06, 20.98], [-11.75, 11.75, 20.19], [-2.42, 5.67, 33.78], [-4.44, 7.69, 33.72], [-5.06, 5.07, 32.89], [-7.05, 7.06, 32.9], [-5.46, 8.7, 31.27], [-3.43, 6.68, 31.26], [-6.07, 6.07, 30.42], [-8.09, 8.09, 30.38], [-4.45, 7.69, 28.82], [-2.42, 5.66, 28.77], [-7.09, 7.09, 27.95], [-5.04, 5.04, 27.95], [-3.42, 6.67, 26.26], [-5.48, 8.71, 26.26], [-8.09, 8.09, 25.44], [-6.06, 6.07, 25.38], [-2.48, 5.72, 23.75], [-4.49, 7.73, 23.76], [-5.07, 5.08, 23.03], [-7.13, 7.13, 23.16], [-5.82, 9.05, 21.38], [-3.56, 6.8, 21.31], [-6.31, 6.3, 20.9], [-8.21, 8.21, 20.23], [1.63, 1.62, 33.78], [-0.39, 3.64, 33.72], [-1.01, 1.02, 32.89], [-3.01, 3.01, 32.9], [-1.41, 4.65, 31.27], [0.62, 2.63, 31.26], [-2.02, 2.02, 30.42], [-4.04, 4.04, 30.38], [-0.4, 3.64, 28.82], [1.63, 1.62, 28.77], [-3.05, 3.05, 27.95], [-0.99, 0.99, 27.95], [0.63, 2.62, 26.26], [-1.43, 4.66, 26.26], [-4.04, 4.04, 25.44], [-2.02, 2.02, 25.38], [1.64, 1.61, 23.64], [-0.48, 3.73, 23.76], [-1.17, 1.17, 23.08], [-3.1, 3.1, 22.58], [-1.6, 4.84, 20.35], [0.4, 2.84, 21.35], [-1.84, 1.84, 20.23], [-4.52, 4.52, 20.22]], "largest_force_eV_per_A": 0.038}, "run_times": ["structure search with the learned potential PET-MAD and D3 (216 atoms): 411 s on 16 vCPUs (AMD EPYC).", "r²SCAN+rVV10 relaxation of a slab in our DFT code, 5 runs (96 to 216 atoms): 212 to 2,013 s each on 16 vCPUs (AMD EPYC).", "r²SCAN+rVV10 single point of a slab in our DFT code, 2 runs (216 atoms): 315 to 738 s each on 60 vCPUs (AMD EPYC).", "r²SCAN+rVV10 single point of a slab in our DFT code, 3 runs (96 to 120 atoms): 138 to 170 s each on 16 vCPUs (AMD EPYC)."]}